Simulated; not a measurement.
{"formula": "(O2)SnF5", "space_group": "C2", "property": "a calculation that gave no result", "of": {"calculation": "the phonons' Boltzmann equation", "settings": {"functional": "r2SCAN", "temperature": 300, "grain": 100}}, "method": {"name": "the phonons' Boltzmann equation, for the crystal as relaxed in r²SCAN+rVV10", "program": "dft"}, "notes": ["The remaining notes are on the crystal's structure and ground state.", "Where the moments lie on non-metals, the gap in r²SCAN+rVV10 can be far narrower than a hybrid functional's.", "r²SCAN+rVV10 can choose the wrong magnetic order, or give one to a crystal that really has none."], "caution": "The crystal's structure or ground state is in some doubt; see the notes after the results.", "structure": {"cell": {"a": 9.008, "b": 4.094, "c": 6.628, "beta": 117.82}, "sites": [["Sn", "2a", 0, 0, 0], ["O", "2b", 0, 0.5297, 0.5], ["O", "2b", 0, 0.8076, 0.5], ["F", "2a", 0, 0.4984, 0], ["F", "4c", 0.1397, -0.0063, 0.843], ["F", "4c", 0.1917, 0.9956, 0.2969]], "relaxed_in": "r²SCAN+rVV10", "starting_structure": "a calculated one from the Alexandria database"}, "ground_state": {"method": "r²SCAN+rVV10", "program": "dft", "energy_above_hull_meV_per_atom": 0, "magnetic_order": "ferromagnetic", "kind_of_order_is_decided_in_this_method": false}, "notes_on_the_results": {"notes": ["The conductivity isn't settled, since in 28 of the 89 pairs of displaced supercells the electrons settled with other magnetic moments than the crystal's at rest.", "The remaining notes are on the crystal's structure and ground state.", "The magnetic order is undecided, since the lowest states are too close to rank with confidence."]}, "run_times": {"this_calculation": ["Drawing of randomly displaced supercells: 2 s on 4 vCPUs (AMD EPYC).", "r²SCAN+rVV10 single point, 182 runs (spin-polarised): from 8 s (24 atoms, 16 k-points) to 37 s (40 atoms, 18 k-points) on 16 vCPUs (AMD EPYC), summing to 51 min.", "Together these used 14 vCPU-hours."]}}